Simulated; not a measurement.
{"formula": "Ta4NbRu5", "space_group": "P4/mmm", "property": "magnetic moments under pressure", "method": {"name": "r²SCAN, from cells of slightly less and more volume with the shape and atoms relaxed, at 0 K", "program": "dft", "known_error": "In our tests of r²SCAN on three strongly magnetic metals, the net moment's fall with pressure was within 12% of the measured one in two of them, but three times too small in YFe₂, and in 29 crystals whose d ln m/d ln V was 1 or more, another meta-GGA found no magnetic order in half, and typically differed by a factor of two in the rest."}, "notes": ["The values leave out spin–orbit coupling."], "caution": "The crystal's structure or ground state is in some doubt; see the notes after the results.", "structure": {"cell": {"a": 3.05, "c": 17.002}, "sites": [["Ta", "2g", 0, 0, 0.2011], ["Ta", "2g", 0, 0, 0.4003], ["Nb", "1a", 0, 0, 0], ["Ru", "1d", 0.5, 0.5, 0.5], ["Ru", "2h", 0.5, 0.5, 0.1112], ["Ru", "2h", 0.5, 0.5, 0.2977]], "relaxed_in": "r²SCAN", "starting_structure": "a calculated one from the Alexandria database"}, "values": {"log_moment_slope_with_log_volume": 9.38, "hydrostatic_bulk_modulus_GPa": 253}, "ground_state": {"method": "r²SCAN", "program": "dft", "energy_above_hull_meV_per_atom": 60, "magnetic_order": "ferromagnetic", "kind_of_order_is_decided_in_this_method": false}, "notes_on_the_results": {"notes": ["With 2% less and more volume (steps of 0.02 in ln V), and the shape and atoms relaxed, in the same magnetic order, the pressure changes by +5.29 and −4.82 GPa, which is a bulk modulus of 253 GPa. Each 1% of volume changes a by 0.33% and c by 0.34%.", "The integral of the spin density's size, which is 0.06 μB per atom, changes by −18.20% when squeezed and by +19.32% when stretched, so d ln m/d ln V is 9.38. The net moment changes by −0.052 and +0.063 μB per formula unit.", "The remaining notes are on the crystal's structure and ground state.", "The magnetic order is undecided, since the lowest states are too close to rank with confidence. DFT often gives a metal weak moments that the real one lacks, so this one's may not be real."]}, "run_times": {"this_property": ["r²SCAN relaxation in a fixed cell, 7 runs (10 atoms, 512 k-points, spin-polarised): from 31 s (2 steps) to 61 s (4 steps) on 16 vCPUs (Intel Xeon), summing to 5.0 min."]}}